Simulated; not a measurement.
{"formula": "NiInGaF6", "space_group": "P312", "property": "surface energy and band edges", "of": {"face": "(0 0 0 1)", "termination": "half a plane of In, with 3 F at 1.94 Å beneath it as cut"}, "method": {"name": "r²SCAN+U (U = 2.4 eV on Ni) on a slab, with HSE06 for the band edges that are marked so", "program": "dft", "known_error": "Magnets with a gap are untested, and on ten faces of other crystals ionisation energies were on average 0.8 eV too low in r²SCAN and 0.4 eV off in HSE06, and up to 1.7 and 1.1 too low. No slab in those tests had a U."}, "notes": ["The slab was started in the crystal's magnetic order, and no other was tried at the face.", "The moments are sizes, for each element's outermost atoms, however deep those lie. Each is within a sphere whose radius is about 0.4 of its atom's shortest bond, so a change in that bond at the face changes the value by that alone.", "The cut leaves half of one plane on each side, and a face that ends in a whole plane can have very different values.", "The cut breaks 12.8 In–F (2.75 Å) bonds per nm², for the two new faces together.", "With a U, the d or f electrons at a face may have several states, and no other was sought.", "The slab is bare and stoichiometric. A learned potential (PET-OMat) chose its cut and starting positions, from which r²SCAN+U relaxed it, with its middle held. A reconstruction may have been missed.", "The remaining notes are on the crystal's structure and ground state.", "In our tests on five chlorides and bromides, the gap in r²SCAN with a U was up to 1.5 eV too narrow. We have tested no fluoride, whose gap may be several eV too narrow.", "r²SCAN+U can choose the wrong magnetic order, or give one to a crystal that really has none."], "caution": "Some of these results are doubtful; see the notes after them.", "structure": {"cell": {"a": 5.212, "c": 6.013}, "sites": [["Ni", "1a", 0, 0, 0], ["In", "1d", "1/3", "2/3", 0.5], ["Ga", "1e", "2/3", "1/3", 0], ["F", "6l", 0.3492, 0.0475, 0.8231]], "relaxed_in": "r²SCAN+U (U = 2.4 eV on Ni)", "starting_structure": "a calculated one from the Alexandria database", "slab": {"atoms": 54, "thickness_A": 18.0, "surface_cell": {"a": 5.21, "b": 9.03, "gamma": 90.0}}}, "values": {"surface_energy_J_per_m2": 0.11, "ionisation_energy_eV": 6.14, "electron_affinity_eV": 2.69, "ionisation_energy_hse06_eV": 6.47, "electron_affinity_hse06_eV": 2.13, "gap_at_face_eV": 3.45, "tensile_surface_stress_averaged_over_directions_N_per_m": 0.2, "outer_atoms_move_out_from_slab_middle_A": {"In": -0.42}, "moment_within_spheres_of_topmost_atoms_μB": {"Ni": 1.75}, "their_moment_within_spheres_in_the_crystal_μB": {"Ni": 1.75}}, "ground_state": {"method": "r²SCAN+U", "program": "dft", "energy_above_hull_meV_per_atom": 99, "magnetic_order": "ferromagnetic", "kind_of_order_is_decided_in_this_method": false}, "notes_on_the_results": {"notes": ["The face is weakly bound and r²SCAN+U lacks long-range dispersion forces, so its surface energy may be too low.", "The remaining notes are on the crystal's structure and ground state.", "The lowest calculated mixture of competing phases rests on the fitted energy of Ni, with which that metal's compounds are usually off by 0.1 eV for each of its atoms, and seldom by over 0.3. Alloys and other metal-rich compounds of Ni are left out in r²SCAN+U, and one of them might lower the mixture.", "The magnetic order is undecided, since the lowest states are too close to rank with confidence.", "The gap depends on the order: in r²SCAN+U and on the same k-points, another state, with opposed spins and no net moment, has a gap that is 0.16 eV wider."]}, "run_times": {"this_property": ["The learned potential PET-OMat, first guess at the structure, which DFT may not use (9 atoms): 9 s on 4 vCPUs (AMD EPYC).", "The learned potential PET-OMat, screening and relaxations of candidate slabs, 4 runs (at most 96 atoms): from 68 s (1 face) to 5.1 min (13 faces) on 16 vCPUs (AMD EPYC), summing to 9.2 min.", "r²SCAN+U relaxation in a fixed cell, 8 runs (spin-polarised, cell with vacuum): from 47 s (36 atoms, 6 k-points, 5 steps) to 2.6 min (81 atoms, 6 k-points, 8 steps) on 16 vCPUs (AMD EPYC), summing to 11 min.", "r²SCAN+U single point, 11 runs (spin-polarised, cell with vacuum): from 26 s (36 atoms, 6 k-points) to 3.6 min (126 atoms, 4 k-points) on 16 vCPUs (AMD EPYC), summing to 12 min.", "r²SCAN+U single point, 6 runs (spin-polarised): from 23 s (9 atoms, 117 k-points) to 64 s (36 atoms, 4 k-points, cell with vacuum) on 4 vCPUs (AMD EPYC), summing to 3.7 min.", "r²SCAN+U single point with band energies, 4 runs (spin-polarised, cell with vacuum): from 1.7 min (54 atoms, 12 k-points, bands at 14 k-points) to 3.3 min (81 atoms, 9 k-points, bands at 14 k-points) on 16 vCPUs, summing to 9.2 min.", "r²SCAN+U single point with band energies, 2 runs (9 atoms, bands at 1 k-point, spin-polarised): 7 s (48 k-points) and 9 s (4×4×4 k-mesh) on 4 vCPUs (AMD EPYC).", "HSE06 single point with band energies (9 atoms, 48 k-points, bands at 3 k-points, spin-polarised): 25 s on 16 vCPUs (AMD EPYC).", "HSE06 single point, 4 runs (spin-polarised, cell with vacuum): from 93 s (36 atoms, 4 k-points) to 2.6 min (54 atoms, 4 k-points) on 16 vCPUs (AMD EPYC), summing to 7.9 min.", "Together these used 14 vCPU-hours.", "These runs were for 5 cuts of its faces together."]}}